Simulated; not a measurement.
{"pair": "Ir–Pt", "atomic_numbers": [77, 78], "series": ["Short-range repulsion between Ir and another atom", "Short-range repulsion between Pt and another atom"], "about": "The energy of two neutral atoms as they're pushed together, over that of the separate atoms in the same method. It sets how an ion scatters and slows in plasma etching, sputtering and implantation. Each value is that of the lowest electronic state found with the nuclei at rest. A real collision can be too fast to stay in that state, and can eject electrons, and in a solid the neighbours change the last few eV.", "method": "All-electron calculations in PySCF, spin-unrestricted, with scalar relativity (spin-free X2C), Gaussian nuclei, density fitting and no spin–orbit coupling. The basis is Dyall's uncontracted all-electron triple-zeta one, to which we added even-tempered diffuse functions, and d and f functions in its gaps. It has no counterpoise correction. Of the functionals, r²SCAN is the main one, and only ωB97M-V has a term for dispersion.", "search": "At each distance r²SCAN searched the spins and the numbers of filled σ, π, δ and φ orbitals, in the like double-zeta basis, with real orbitals and the symmetry C2v. It moved one electron at a time, tried the neighbouring distances' configurations and orbitals, and tried opposite spins on the two atoms. The other methods ranked up to twelve of its configurations within 2 eV of its lowest, in that basis. Its own lowest few and each of theirs were then run in the triple-zeta basis, where each method gives its lowest. They all start from r²SCAN's orbitals, so they can miss a state that it puts higher or lacks, as where Hartree–Fock would part the two spins further, or slide into another of the same symmetry. No solution's stability was tested, so one may be a saddle point, and too high. For each free atom, up to eight within 2 eV were run in every method. A d-block atom was also run from every high-spin filling of its s and d orbitals, and of their hybrids. Under about 100 eV, Hartree–Fock then made a like search of its own for the pair, and gives the lower of its two results. MP2 and CCSD(T) weren't run on that search's states.", "correlated_methods": "CCSD(T) is unrestricted MP2 in the triple-zeta basis, plus the difference between CCSD(T) and MP2 in the double-zeta one, without its highest empty orbitals. For the pair it's the lowest over the configurations that are lowest in r²SCAN, ωB97M-V or MP2. A run with an amplitude over 0.6 has broken down, and isn't counted, for the pair or for an atom. CCSD(T) also needs the same Hartree–Fock determinant in both bases. So under 100 eV it isn't given where a jump in the difference between their MP2 correlation energies suggests otherwise, as at about 0.2% of points. MP2 and CCSD(T) correlate the outer 19 of the 155 electrons, and are given only at distances where a gap still lies between those and the rest. In MP2 tests of four heavy pairs that freeze shallow shells, that raised the repulsion by up to 4% at 20 to 110 eV, and by up to 16% at a few eV.", "formulas": "ZBL, Kr–C and Molière aren't calculations of this pair. They're the general screened Coulomb formulas that simulators of sputtering and implantation use, with the last two on Firsov's screening length, as in SDTrimSP's manual (Mutzke et al., report IPP 2019-02).", "numerical_checks": "A sample of 89 pairs was searched again, about twice as widely. Atoms with open d shells are the hardest to search, and there is one such atom in 39 of those pairs, and two in 14. Of the sample's 1845 distances, the second search was over 0.05 eV lower at 5 (at worst by 0.08 eV, for Mg–La at 2.2 Å, or 4% of its energy of 2.11 eV), and the first at 4 (at worst by 0.12 eV, for Br–Zr at 2 Å, or 7.1% of its energy of -1.67 eV). At 24 test geometries of 12 pairs, a much finer grid, exact integrals on the same density, and dropping fewer nearly dependent functions each moved r²SCAN's repulsion by at most 0.004 eV, and at most 0.7%.", "lab_check": "This sort of pair hasn't been checked against measurements, which we have only for pairs of noble gases. Pairs of noble gases missed our check against 26 curves of 14 pairs, which were fitted to the scattering of fast beams between 1954 and 1974, and mostly come from one review (Leonas, Sov. Phys. Usp. 15, 266 (1973)). At the middles of those curves, from 0.4 to 78 eV, r²SCAN's closest approach is off by a mean 5.4% (the mark was 5%, the signed mean is +3.7% and the worst 13%), CCSD(T)'s by 5.4% and the ZBL formula's by 9.7%. In its changes between pairs, of a mean 0.61 Å, r²SCAN is off by 21% (the mark was a third), with the right sign in 219 of the 222 over 0.1 Å.", "doubts": ["All the methods lack spin–orbit coupling, which is strong in Ir and Pt. In rough tests of six pairs with W, Pt, Pb or Bi (smeared r²SCAN without spin, in the double-zeta basis), it raised the repulsion by 8 to 48% at 2 to 5 eV, and moved it by up to 5% near 35 eV, and by at most 0.6% over 200 eV. So the last few eV are probably too low, and the free atom's spin needn't be the real one's.", "Some of these results are doubtful; see the notes after them."], "free_atoms_in_r²SCAN": {"Ir": {"spin": 3, "highest_filled_level_eV": -5.71}, "Pt": {"spin": 2, "highest_filled_level_eV": -5.54}}, "energies_eV": [{"distance_Å": 0.45, "r²SCAN": 7868.7, "LDA": 7849.0, "PBE0": 7862.7, "ωB97M-V": 7866.8, "Hartree–Fock": 7873.1, "MP2": 7867.5, "CCSD(T)": 7868.8, "ZBL": 9162.5, "Kr–C": 7473.9, "Molière": 9611.7}, {"distance_Å": 0.5, "r²SCAN": 5479.9, "LDA": 5463.7, "PBE0": 5475.2, "ωB97M-V": 5478.4, "Hartree–Fock": 5482.6, "MP2": 5478.7, "ZBL": 6556.6, "Kr–C": 5259.0, "Molière": 6950.3}, {"distance_Å": 0.6, "r²SCAN": 2804.7, "LDA": 2793.7, "PBE0": 2801.9, "ωB97M-V": 2804.1, "Hartree–Fock": 2805.6, "ZBL": 3540.0, "Kr–C": 2747.2, "Molière": 3748.6}, {"distance_Å": 0.7, "r²SCAN": 1549.7, "LDA": 1541.7, "PBE0": 1548.2, "ωB97M-V": 1549.8, "Hartree–Fock": 1551.5, "ZBL": 2015.6, "Kr–C": 1512.4, "Molière": 2082.1}, {"distance_Å": 0.8, "r²SCAN": 891.5, "LDA": 885.3, "PBE0": 890.6, "ωB97M-V": 891.8, "Hartree–Fock": 893.9, "ZBL": 1194.7, "Kr–C": 863.6, "Molière": 1181.0}, {"distance_Å": 0.9, "r²SCAN": 526.5, "LDA": 521.7, "PBE0": 526.0, "ωB97M-V": 527.0, "Hartree–Fock": 529.0, "ZBL": 731.5, "Kr–C": 505.9, "Molière": 680.6}, {"distance_Å": 1.0, "r²SCAN": 317.3, "LDA": 313.4, "PBE0": 317.0, "ωB97M-V": 317.8, "Hartree–Fock": 319.9, "MP2": 318.2, "CCSD(T)": 318.9, "ZBL": 460.6, "Kr–C": 301.9, "Molière": 397.1}, {"distance_Å": 1.1, "r²SCAN": 193.7, "LDA": 190.3, "PBE0": 193.6, "ωB97M-V": 194.2, "Hartree–Fock": 196.6, "MP2": 194.2, "CCSD(T)": 195.1, "ZBL": 297.2, "Kr–C": 182.7, "Molière": 234.0}, {"distance_Å": 1.2, "r²SCAN": 118.9, "LDA": 115.5, "PBE0": 118.9, "ωB97M-V": 119.3, "Hartree–Fock": 122.4, "MP2": 119.1, "CCSD(T)": 120.1, "ZBL": 196.1, "Kr–C": 111.7, "Molière": 139.1}, {"distance_Å": 1.3, "r²SCAN": 72.92, "LDA": 69.71, "PBE0": 73.06, "ωB97M-V": 73.48, "Hartree–Fock": 77.42, "MP2": 72.7, "CCSD(T)": 73.95, "ZBL": 132.0, "Kr–C": 68.86, "Molière": 83.24}, {"distance_Å": 1.4, "r²SCAN": 44.07, "LDA": 41.1, "PBE0": 44.46, "ωB97M-V": 44.97, "Hartree–Fock": 49.45, "MP2": 43.65, "CCSD(T)": 45.16, "ZBL": 90.44, "Kr–C": 42.74, "Molière": 50.11}, {"distance_Å": 1.5, "r²SCAN": 25.68, "LDA": 22.93, "PBE0": 26.23, "ωB97M-V": 26.81, "Hartree–Fock": 31.13, "MP2": 25.03, "CCSD(T)": 26.73, "ZBL": 62.98, "Kr–C": 26.68, "Molière": 30.32}, {"distance_Å": 1.6, "r²SCAN": 13.96, "LDA": 11.59, "PBE0": 14.58, "ωB97M-V": 15.28, "Hartree–Fock": 19.4, "MP2": 13.53, "CCSD(T)": 15.12, "ZBL": 44.48, "Kr–C": 16.73, "Molière": 18.43}, {"distance_Å": 1.8, "r²SCAN": 1.907, "LDA": -0.144, "PBE0": 2.567, "ωB97M-V": 3.224, "Hartree–Fock": 7.467, "MP2": 1.347, "CCSD(T)": 2.897, "ZBL": 22.99, "Kr–C": 6.659, "Molière": 6.885}, {"distance_Å": 2.0, "r²SCAN": -2.388, "LDA": -4.314, "PBE0": -1.81, "ωB97M-V": -1.241, "Hartree–Fock": 2.231, "MP2": -2.494, "CCSD(T)": -1.656, "ZBL": 12.33, "Kr–C": 2.684, "Molière": 2.605}, {"distance_Å": 2.2, "r²SCAN": -3.749, "LDA": -5.3, "PBE0": -3.004, "ωB97M-V": -2.516, "Hartree–Fock": 0.422, "MP2": -3.097, "CCSD(T)": -2.986, "ZBL": 6.796, "Kr–C": 1.093, "Molière": 0.995}], "closest_approach": {"about": "The turning point of a head-on collision with that energy in the centre-of-mass frame, by interpolating each method's energies.", "values": [{"energy_eV": 1, "distance_Å": {"r²SCAN": 1.829, "LDA": 1.768, "PBE0": 1.85, "ωB97M-V": 1.873, "Hartree–Fock": 2.104, "MP2": 1.811, "CCSD(T)": 1.86, "ZBL": 2.884, "Kr–C": 2.22, "Molière": 2.199}, "formulas'_errors_in_%_of_r²SCAN's_distance": {"ZBL": 57.7, "Kr–C": 21.4, "Molière": 20.2}, "of_the_methods_but_Hartree–Fock": {"spread_in_%_of_r²SCAN's_distance": 5.8, "against_ZBL": "all stop the atoms closer together"}}, {"energy_eV": 3, "distance_Å": {"r²SCAN": 1.77, "LDA": 1.723, "PBE0": 1.788, "ωB97M-V": 1.807, "Hartree–Fock": 1.956, "MP2": 1.755, "CCSD(T)": 1.797, "ZBL": 2.486, "Kr–C": 1.975, "Molière": 1.971}, "formulas'_errors_in_%_of_r²SCAN's_distance": {"ZBL": 40.4, "Kr–C": 11.6, "Molière": 11.4}, "of_the_methods_but_Hartree–Fock": {"spread_in_%_of_r²SCAN's_distance": 4.7, "against_ZBL": "all stop the atoms closer together"}}, {"energy_eV": 10, "distance_Å": {"r²SCAN": 1.647, "LDA": 1.618, "PBE0": 1.656, "ωB97M-V": 1.665, "Hartree–Fock": 1.742, "MP2": 1.64, "CCSD(T)": 1.662, "ZBL": 2.069, "Kr–C": 1.711, "Molière": 1.724}, "formulas'_errors_in_%_of_r²SCAN's_distance": {"ZBL": 25.7, "Kr–C": 3.9, "Molière": 4.7}, "of_the_methods_but_Hartree–Fock": {"spread_in_%_of_r²SCAN's_distance": 2.9, "against_ZBL": "all stop the atoms closer together"}}, {"energy_eV": 30, "distance_Å": {"r²SCAN": 1.472, "LDA": 1.455, "PBE0": 1.475, "ωB97M-V": 1.479, "Hartree–Fock": 1.508, "MP2": 1.468, "CCSD(T)": 1.479, "ZBL": 1.718, "Kr–C": 1.475, "Molière": 1.502}, "formulas'_errors_in_%_of_r²SCAN's_distance": {"ZBL": 16.7, "Kr–C": 0.2, "Molière": 2.0}, "of_the_methods_but_Hartree–Fock": {"spread_in_%_of_r²SCAN's_distance": 1.6, "against_ZBL": "all stop the atoms closer together"}}, {"energy_eV": 100, "distance_Å": {"r²SCAN": 1.236, "LDA": 1.229, "PBE0": 1.236, "ωB97M-V": 1.236, "Hartree–Fock": 1.244, "MP2": 1.236, "CCSD(T)": 1.238, "ZBL": 1.373, "Kr–C": 1.223, "Molière": 1.264}, "formulas'_errors_in_%_of_r²SCAN's_distance": {"ZBL": 11.1, "Kr–C": -1.0, "Molière": 2.3}, "of_the_methods_but_Hartree–Fock": {"spread_in_%_of_r²SCAN's_distance": 0.7, "against_ZBL": "all stop the atoms closer together"}}, {"energy_eV": 300, "distance_Å": {"r²SCAN": 1.011, "LDA": 1.009, "PBE0": 1.011, "ωB97M-V": 1.012, "Hartree–Fock": 1.013, "MP2": 1.012, "CCSD(T)": 1.013, "ZBL": 1.098, "Kr–C": 1.001, "Molière": 1.053}, "formulas'_errors_in_%_of_r²SCAN's_distance": {"ZBL": 8.6, "Kr–C": -1.0, "Molière": 4.1}, "of_the_methods_but_Hartree–Fock": {"spread_in_%_of_r²SCAN's_distance": 0.4, "against_ZBL": "all stop the atoms closer together"}}, {"energy_eV": 1000, "distance_Å": {"r²SCAN": 0.779, "LDA": 0.778, "PBE0": 0.779, "ωB97M-V": 0.779, "Hartree–Fock": 0.779, "ZBL": 0.836, "Kr–C": 0.773, "Molière": 0.83}, "formulas'_errors_in_%_of_r²SCAN's_distance": {"ZBL": 7.3, "Kr–C": -0.7, "Molière": 6.6}, "of_the_methods_but_Hartree–Fock": {"spread_in_%_of_r²SCAN's_distance": 0.2, "against_ZBL": "all stop the atoms closer together"}}, {"energy_eV": 3000, "distance_Å": {"r²SCAN": 0.589, "LDA": 0.589, "PBE0": 0.589, "ωB97M-V": 0.589, "Hartree–Fock": 0.589, "ZBL": 0.629, "Kr–C": 0.586, "Molière": 0.637}, "formulas'_errors_in_%_of_r²SCAN's_distance": {"ZBL": 6.7, "Kr–C": -0.6, "Molière": 8.2}, "of_the_methods_but_Hartree–Fock": {"spread_in_%_of_r²SCAN's_distance": 0.1, "against_ZBL": "all stop the atoms closer together"}}]}, "momentum_transfer_cross_section": {"about": "The classical scattering integral of 1 − cos θ over the impact area, at that energy in the centre-of-mass frame, by our own quadrature. A calculated curve counts only where it's positive, so the pair's attraction is left out. The nuclear stopping is the energy that the moving atom loses to one at rest, integrated over the impact area, and so is that area times half its loss in a head-on collision. It's for the elements' mean masses, and leaves out electronic stopping.", "values": [{"energy_eV": 100, "area_Å²": {"r²SCAN": 5.4, "LDA": 5.33, "PBE0": 5.4, "ωB97M-V": 5.41, "Hartree–Fock": 5.49, "MP2": 5.4, "CCSD(T)": 5.42, "ZBL": 6.75, "Kr–C": 5.24, "Molière": 5.54}, "formulas'_errors_in_%_of_r²SCAN's_area": {"ZBL": 24.9, "Kr–C": -3.0, "Molière": 2.6}, "nuclear_stopping": {"Ir on Pt": {"energy_in_the_laboratory_eV": 199, "eV_Å²": {"r²SCAN": 536.0, "ZBL": 670.0}}, "Pt on Ir": {"energy_in_the_laboratory_eV": 201, "eV_Å²": {"r²SCAN": 544.0, "ZBL": 680.0}}}}, {"energy_eV": 300, "area_Å²": {"r²SCAN": 3.7, "LDA": 3.68, "PBE0": 3.69, "ωB97M-V": 3.7, "Hartree–Fock": 3.7, "MP2": 3.7, "CCSD(T)": 3.71, "ZBL": 4.38, "Kr–C": 3.59, "Molière": 3.92}, "formulas'_errors_in_%_of_r²SCAN's_area": {"ZBL": 18.3, "Kr–C": -2.9, "Molière": 6.0}, "nuclear_stopping": {"Ir on Pt": {"energy_in_the_laboratory_eV": 596, "eV_Å²": {"r²SCAN": 1100.0, "ZBL": 1300.0}}, "Pt on Ir": {"energy_in_the_laboratory_eV": 604, "eV_Å²": {"r²SCAN": 1120.0, "ZBL": 1320.0}}}}, {"energy_eV": 1000, "area_Å²": {"r²SCAN": 2.25, "LDA": 2.25, "PBE0": 2.25, "ωB97M-V": 2.25, "Hartree–Fock": 2.25, "ZBL": 2.59, "Kr–C": 2.21, "Molière": 2.51}, "formulas'_errors_in_%_of_r²SCAN's_area": {"ZBL": 15.2, "Kr–C": -1.9, "Molière": 11.4}, "nuclear_stopping": {"Ir on Pt": {"energy_in_the_laboratory_eV": 1985, "eV_Å²": {"r²SCAN": 2240.0, "ZBL": 2570.0}}, "Pt on Ir": {"energy_in_the_laboratory_eV": 2015, "eV_Å²": {"r²SCAN": 2270.0, "ZBL": 2610.0}}}}, {"energy_eV": 3000, "area_Å²": {"r²SCAN": 1.33, "LDA": 1.32, "PBE0": 1.33, "ωB97M-V": 1.33, "Hartree–Fock": 1.33, "ZBL": 1.51, "Kr–C": 1.31, "Molière": 1.54}, "formulas'_errors_in_%_of_r²SCAN's_area": {"ZBL": 14.0, "Kr–C": -1.2, "Molière": 16.0}, "nuclear_stopping": {"Ir on Pt": {"energy_in_the_laboratory_eV": 5956, "eV_Å²": {"r²SCAN": 3950.0, "ZBL": 4510.0}}, "Pt on Ir": {"energy_in_the_laboratory_eV": 6045, "eV_Å²": {"r²SCAN": 4010.0, "ZBL": 4570.0}}}}]}, "electronic_states": {"about": "In r²SCAN. The screening is the energy as a share of the bare nuclei's repulsion. The spin is the excess of electrons with one spin over those with the other, or 2S. Where S² is well over S(S + 1), the determinant mixes several spin states, and its spin needn't be the true ground state's. Other methods' spins are given where their lowest configuration's differs. A dipole is positive if the second atom's end is. The next configuration's energy is over the lowest's, and is given only where one that was run lies within 1 eV. It has to differ in its numbers of σ, π, δ or φ electrons, or of doubly filled orbitals.", "values": [{"distance_Å": 0.45, "screening": 0.0409, "electrons": "51 σ, 64 π, 32 δ, 8 φ", "spin": 1, "S²": 0.76, "highest_filled_level_eV": -3.49, "dipole_D": 0.07, "next_configuration_eV": 0.45, "starts_tried": 12}, {"distance_Å": 0.5, "screening": 0.0317, "electrons": "51 σ, 64 π, 32 δ, 8 φ", "spin": 1, "S²": 0.75, "highest_filled_level_eV": -4.0, "dipole_D": -0.54, "next_configuration_eV": 0.49, "starts_tried": 16}, {"distance_Å": 0.6, "screening": 0.0195, "electrons": "51 σ, 64 π, 32 δ, 8 φ", "spin": 1, "S²": 0.75, "highest_filled_level_eV": -4.65, "dipole_D": -1.72, "next_configuration_eV": 0.11, "starts_tried": 19}, {"distance_Å": 0.7, "screening": 0.0125, "electrons": "52 σ, 63 π, 32 δ, 8 φ", "spin": 1, "S²": 1.68, "highest_filled_level_eV": -4.96, "dipole_D": -0.06, "spin_in_other_methods": {"Hartree–Fock": 3}, "next_configuration_eV": 0.14, "starts_tried": 21}, {"distance_Å": 0.8, "screening": 0.00825, "electrons": "53 σ, 62 π, 32 δ, 8 φ", "spin": 3, "S²": 3.76, "highest_filled_level_eV": -5.24, "dipole_D": -1.13, "next_configuration_eV": 0.61, "starts_tried": 21}, {"distance_Å": 0.9, "screening": 0.00548, "electrons": "53 σ, 62 π, 32 δ, 8 φ", "spin": 3, "S²": 3.76, "highest_filled_level_eV": -5.3, "dipole_D": -0.78, "starts_tried": 16}, {"distance_Å": 1.0, "screening": 0.00367, "electrons": "53 σ, 62 π, 32 δ, 8 φ", "spin": 3, "S²": 3.76, "highest_filled_level_eV": -5.48, "dipole_D": -0.65, "next_configuration_eV": 0.95, "starts_tried": 15}, {"distance_Å": 1.1, "screening": 0.00246, "electrons": "53 σ, 62 π, 32 δ, 8 φ", "spin": 3, "S²": 3.76, "highest_filled_level_eV": -5.26, "dipole_D": -0.57, "next_configuration_eV": 0.4, "starts_tried": 16}, {"distance_Å": 1.2, "screening": 0.00165, "electrons": "54 σ, 61 π, 32 δ, 8 φ", "spin": 1, "S²": 0.76, "highest_filled_level_eV": -4.72, "dipole_D": 0.25, "spin_in_other_methods": {"Hartree–Fock": 3}, "next_configuration_eV": 0.16, "starts_tried": 35}, {"distance_Å": 1.3, "screening": 0.0011, "electrons": "54 σ, 61 π, 32 δ, 8 φ", "spin": 1, "S²": 0.76, "highest_filled_level_eV": -4.24, "dipole_D": -0.46, "spin_in_other_methods": {"Hartree–Fock": 3}, "next_configuration_eV": 0.67, "starts_tried": 34}, {"distance_Å": 1.4, "screening": 0.000713, "electrons": "54 σ, 61 π, 32 δ, 8 φ", "spin": 1, "S²": 0.76, "highest_filled_level_eV": -3.77, "dipole_D": -0.29, "spin_in_other_methods": {"Hartree–Fock": 3}, "next_configuration_eV": 0.57, "starts_tried": 32}, {"distance_Å": 1.5, "screening": 0.000445, "electrons": "54 σ, 61 π, 32 δ, 8 φ", "spin": 1, "S²": 0.76, "highest_filled_level_eV": -4.23, "dipole_D": 0.23, "spin_in_other_methods": {"Hartree–Fock": 3}, "next_configuration_eV": 0.16, "starts_tried": 38}, {"distance_Å": 1.6, "screening": 0.000258, "electrons": "53 σ, 62 π, 32 δ, 8 φ", "spin": 3, "S²": 3.77, "highest_filled_level_eV": -4.36, "dipole_D": -0.05, "spin_in_other_methods": {"LDA": 1}, "next_configuration_eV": 0.17, "starts_tried": 37}, {"distance_Å": 1.8, "screening": 3.97e-05, "electrons": "53 σ, 62 π, 32 δ, 8 φ", "spin": 3, "S²": 3.77, "highest_filled_level_eV": -4.81, "dipole_D": 0.06, "next_configuration_eV": 0.52, "starts_tried": 42}, {"distance_Å": 2.0, "screening": -5.52e-05, "electrons": "53 σ, 62 π, 32 δ, 8 φ", "spin": 3, "S²": 3.77, "highest_filled_level_eV": -4.56, "dipole_D": -0.07, "spin_in_other_methods": {"Hartree–Fock": 5}, "next_configuration_eV": 0.03, "starts_tried": 37}, {"distance_Å": 2.2, "screening": -9.54e-05, "electrons": "54 σ, 62 π, 31 δ, 8 φ", "spin": 3, "S²": 3.81, "highest_filled_level_eV": -4.94, "dipole_D": -0.5, "spin_in_other_methods": {"Hartree–Fock": 5, "MP2": 5}, "next_configuration_eV": 0.25, "starts_tried": 45}]}, "convergence_with_the_basis": [{"distance_Å": 0.6, "r²SCAN_eV": {"double_zeta": 2839.3, "triple_zeta": 2804.7, "quadruple_zeta": 2797.0}, "triple_over_quadruple_in_%": 0.3}, {"distance_Å": 1.0, "r²SCAN_eV": {"double_zeta": 323.3, "triple_zeta": 317.3, "quadruple_zeta": 313.3}, "triple_over_quadruple_in_%": 1.3}, {"distance_Å": 1.5, "r²SCAN_eV": {"double_zeta": 26.86, "triple_zeta": 25.68, "quadruple_zeta": 25.43}, "triple_over_quadruple_in_%": 1.0}, {"distance_Å": 1.8, "r²SCAN_eV": {"double_zeta": 2.212, "triple_zeta": 1.907, "quadruple_zeta": 1.847}, "triple_over_quadruple_in_%": 3.2}], "against_VASP": {"about": "How close VASP's PAW files can come. These are other runs than those above: r²SCAN without spin and with Fermi smearing of 0.3 eV, for the pair and its atoms, so that both codes treat spin and occupations alike. The values are free energies. VASP had its PBE-made files, a cubic box of 11 Å and the stated cutoff. Its error is against PySCF with all electrons, and includes those of its frozen cores, its overlapping spheres, its cutoff and its box, and that of PySCF's basis. The box's reached 3.5% in tests with Cs, at 3 eV. VASP's error is given as a percentage only where the all-electron repulsion is over 3 eV. A null is a run that didn't converge or finish, as VASP's may not where its spheres overlap far.", "values": [{"distance_Å": 1.2, "all_electrons_eV": 118.2, "VASP_eV": {"Ir and Pt at 400 eV": 50.27, "Ir and Pt_pv at 400 eV": 83.51, "Ir_sv_GW and Pt_sv_GW at 900 eV": 136.9}, "error_in_%": {"Ir and Pt at 400 eV": -57.5, "Ir and Pt_pv at 400 eV": -29.4, "Ir_sv_GW and Pt_sv_GW at 900 eV": 15.8}}, {"distance_Å": 1.3, "all_electrons_eV": 72.12, "VASP_eV": {"Ir and Pt at 400 eV": 33.02, "Ir and Pt_pv at 400 eV": 54.01, "Ir_sv_GW and Pt_sv_GW at 900 eV": 82.37}, "error_in_%": {"Ir and Pt at 400 eV": -54.2, "Ir and Pt_pv at 400 eV": -25.1, "Ir_sv_GW and Pt_sv_GW at 900 eV": 14.2}}, {"distance_Å": 1.4, "all_electrons_eV": 43.23, "VASP_eV": {"Ir and Pt at 400 eV": 21.65, "Ir and Pt_pv at 400 eV": 34.7, "Ir_sv_GW and Pt_sv_GW at 900 eV": 48.09}, "error_in_%": {"Ir and Pt at 400 eV": -49.9, "Ir and Pt_pv at 400 eV": -19.7, "Ir_sv_GW and Pt_sv_GW at 900 eV": 11.2}}, {"distance_Å": 1.5, "all_electrons_eV": 24.9, "VASP_eV": {"Ir and Pt at 400 eV": 13.79, "Ir and Pt_pv at 400 eV": 21.62, "Ir_sv_GW and Pt_sv_GW at 900 eV": 26.99}, "error_in_%": {"Ir and Pt at 400 eV": -44.6, "Ir and Pt_pv at 400 eV": -13.2, "Ir_sv_GW and Pt_sv_GW at 900 eV": 8.4}}, {"distance_Å": 1.6, "all_electrons_eV": 13.31, "VASP_eV": {"Ir and Pt at 400 eV": 8.03, "Ir and Pt_pv at 400 eV": 12.47, "Ir_sv_GW and Pt_sv_GW at 900 eV": 14.17}, "error_in_%": {"Ir and Pt at 400 eV": -39.7, "Ir and Pt_pv at 400 eV": -6.3, "Ir_sv_GW and Pt_sv_GW at 900 eV": 6.5}}, {"distance_Å": 1.8, "all_electrons_eV": 1.431, "VASP_eV": {"Ir and Pt at 400 eV": 0.51, "Ir and Pt_pv at 400 eV": 1.683, "Ir_sv_GW and Pt_sv_GW at 900 eV": 1.577}}, {"distance_Å": 2.0, "all_electrons_eV": -2.993, "VASP_eV": {"Ir and Pt at 400 eV": -3.062, "Ir and Pt_pv at 400 eV": -2.829, "Ir_sv_GW and Pt_sv_GW at 900 eV": -2.947}}, {"distance_Å": 2.2, "all_electrons_eV": -4.215, "VASP_eV": {"Ir and Pt at 400 eV": -4.154, "Ir and Pt_pv at 400 eV": -4.133, "Ir_sv_GW and Pt_sv_GW at 900 eV": -4.184}}, {"distance_Å": 2.4, "all_electrons_eV": -4.104, "VASP_eV": {"Ir and Pt at 400 eV": -4.043, "Ir and Pt_pv at 400 eV": -4.051, "Ir_sv_GW and Pt_sv_GW at 900 eV": -4.072}}]}, "notes_on_the_results": {"doubts": ["CCSD(T) gave no result at 0.5 Å, as it or its Hartree–Fock run didn't converge, or its frozen orbitals had no gap above them in the smaller basis.", "At 2, 2.2 Å a coupled-cluster amplitude is over 0.25, so one determinant describes the pair poorly, and MP2 and CCSD(T) are less sure there.", "At 1.6, 1.8 Å MP2 is over 1.5 eV and over 10% from CCSD(T), so its second order isn't enough there."]}, "run_times": ["a free atom's levels in PySCF, in r²SCAN and then Hartree–Fock, to choose its frozen core, 2 runs (1 atoms): 10 s each on 16 vCPUs (AMD EPYC).", "all-electron runs of a free atom in PySCF: a search of its configurations in r²SCAN, and then LDA, PBE0, ωB97M-V, Hartree–Fock, MP2 and CCSD(T), 2 runs (1 atoms): 340 to 421 s each on 16 vCPUs (AMD EPYC).", "all-electron runs of the pair at each distance in PySCF: a search of its configurations in r²SCAN, and then LDA, PBE0, ωB97M-V, Hartree–Fock, MP2 and CCSD(T) (2 atoms): 16,465 s on 32 vCPUs (AMD EPYC).", "a search of the pair's configurations, in all-electron Hartree–Fock in PySCF (2 atoms): 6,849 s on 32 vCPUs (AMD EPYC).", "all-electron runs of a free atom in PySCF, from each high-spin filling of its s and d orbitals: r²SCAN, LDA, PBE0, ωB97M-V, Hartree–Fock, MP2 and CCSD(T), 2 runs (1 atoms): 360 to 779 s each on 16 vCPUs (AMD EPYC).", "all-electron r²SCAN single points without spin in PySCF, of the pair and its atoms (2 atoms): 644 s on 16 vCPUs (AMD EPYC)."]}